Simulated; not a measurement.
{"formula": "Na4LiOsO6", "space_group": "C2/m", "property": "band gap", "method": {"name": "HSE06, without phonons or spin–orbit coupling", "program": "dft", "known_error": "In our one test on a magnet of a 4d or 5d metal HSE06's gap was about 2 eV wider than the measured one, and in 44 magnetic insulators of 3d metals it missed by 0.7 eV on average."}, "notes": ["Whether the gap is direct is judged in the zone of the magnetic cell, which is twice as large as the crystal's primitive cell and folds its bands.", "HSE06 with spin–orbit coupling isn't set up here for magnets.", "Spin–orbit coupling, which is left out, may change this gap.", "An atomic sphere holds only a third to three quarters of a 4d or 5d ion's spin.", "The remaining notes are on the crystal's structure and ground state.", "The magnetic orders were compared without spin–orbit coupling, which is strong on Os, and can change which is lowest.", "r²SCAN can choose the wrong magnetic order, or give one to a crystal that really has none."], "caution": "Some of these results are doubtful; see the notes after them.", "values": {"band_gap_eV": 1.55, "gap_type": "indirect", "least_direct_gap_eV": 1.63, "band_gap_with_spin_orbit_eV": null, "sizes_of_the_largest_moments_within_atomic_spheres_μB": {"Os": 0.42}}, "structure": {"cell": {"a": 5.603, "b": 9.629, "c": 5.528, "beta": 114.81}, "sites": [["Na", "4g", 0, 0.3201, 0], ["Na", "4h", 0, 0.1689, 0.5], ["Li", "2a", 0, 0, 0], ["Os", "2d", 0, 0.5, 0.5], ["O", "4i", 0.3072, 0, 0.6993], ["O", "8j", 0.2318, 0.362, 0.7339]], "relaxed_in": "r²SCAN", "starting_structure": "a calculated one, made by putting other elements into a structure from the Materials Project or the Crystallography Open Database and relaxing it with the learned potential PET-OMat"}, "ground_state": {"method": "r²SCAN", "program": "dft", "energy_above_hull_meV_per_atom": 7, "band_gap_eV": 0.37, "band_gap_with_spin_orbit_eV": 0.36, "magnetic_order": "antiferromagnetic"}, "notes_on_the_results": {"notes": ["HSE06 can hold up moments and open a false gap in a compound of a 4d or 5d metal that is really a metal, as many ruthenates and molybdates are."]}, "run_times": {"this_property": ["HSE06 single point with band energies (24 atoms, 30 k-points, bands at 10 k-points, spin-polarised): 34 s on 16 vCPUs (AMD EPYC)."]}}